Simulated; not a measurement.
{"formula": "Rb2CuZn3F12", "space_group": "P2_1/m", "property": "band gap", "method": {"name": "HSE06, without phonons or spin–orbit coupling", "program": "dft", "known_error": "In our tests HSE06 left no gap in two magnets that are measured to have one of about 1 eV or more."}, "notes": ["The calculation keeps the crystal's symmetry, so it could miss a gap that needs orbitals or charges to order, or atoms to pair.", "The remaining notes are on the crystal's structure and ground state.", "Without a U, r²SCAN can turn an insulating oxide or halide with moments into a metal.", "r²SCAN can give a metal moments that are too large, or that the real one lacks, and can choose the wrong order."], "structure": {"cell": {"a": 7.189, "b": 7.174, "c": 10.109, "beta": 91.42}, "sites": [["Rb", "2e", 0.0065, 0.25, 0.6277], ["Rb", "2e", 0.5141, 0.25, 0.8723], ["Cu", "2e", 0.7124, 0.25, 0.2298], ["Zn", "2a", 0, 0, 0], ["Zn", "2d", 0.5, 0, 0.5], ["Zn", "2e", 0.2201, 0.25, 0.2659], ["F", "2e", 0.0411, 0.25, 0.9362], ["F", "2e", 0.4643, 0.25, 0.1667], ["F", "2e", 0.5306, 0.25, 0.5716], ["F", "2e", 0.9491, 0.25, 0.3138], ["F", "4f", 0.163, 0.0351, 0.1517], ["F", "4f", 0.2335, 0.5673, 0.8969], ["F", "4f", 0.2669, 0.0638, 0.404], ["F", "4f", 0.3463, 0.5519, 0.6566]], "relaxed_in": "r²SCAN", "starting_structure": "a calculated one from the Alexandria database"}, "values": {"band_gap_eV": 0.0}, "ground_state": {"method": "r²SCAN", "program": "dft", "energy_above_hull_meV_per_atom": 0, "band_gap_eV": 0.0, "magnetic_order": "ferromagnetic"}, "notes_on_the_results": {"notes": ["Neither spin has a gap at the Fermi level in HSE06.", "The remaining notes are on the crystal's structure and ground state.", "The crystal's relaxation began in space group R-3m with 18 atoms in the primitive cell, and didn't keep that symmetry.", "The ground state's Fermi level lies about 0.5 eV below a gap of about 1.0 eV, with 2 holes between them for every 36 atoms."]}, "run_times": {"this_property": ["HSE06 single point with band energies, 2 runs (36 atoms, 32 k-points, bands at 9 k-points, spin-polarised): 3.4 to 4.4 min each on 32 vCPUs (Intel Xeon).", "PBEsol+U single point, 6 runs (36 atoms, 4 k-points, spin-polarised): 21 to 33 s each on 4 vCPUs (Intel Xeon), summing to 2.8 min.", "PBEsol+U search for the lowest filling of the orbitals (36 atoms, 4 k-points, spin-polarised, light settings): 38 s on 4 vCPUs (Intel Xeon).", "Together these used 4.4 vCPU-hours."]}}